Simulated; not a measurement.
{"formula": "Ba2GeSb4S10", "space_group": "P4_2/mbc", "property": "lattice thermal conductivity", "of": {"temperature_K": 600}, "method": {"name": "the phonons' Boltzmann equation with three-phonon, four-phonon and isotope scattering, and wave-like tunnelling between branches, on forces from r²SCAN+rVV10", "program": "The DFT code, phono3py 4.13 and FourPhonon 1.3, with our own scripts for the force constants", "known_error": "In our tests near 300 K, some in PBEsol, crystals that were too anharmonic for this method or had imaginary modes came out at 0.3 to 4 times the measured value."}, "notes": ["An element's sites are numbered in the order in which the structure lists them.", "Wavevectors q are in the reciprocal axes of the conventional cell.", "The values leave out spin–orbit coupling.", "The remaining notes are on the crystal's structure and ground state.", "The gap in r²SCAN+rVV10 is typically 20 to 30% too narrow, by our tests."], "caution": "Some of these results are doubtful; see the notes after them.", "structure": {"cell": {"a": 11.393, "c": 13.569}, "sites": [["Ba", "8g", 0.2334, 0.7334, 0.25], ["Ge", "4b", 0, 0, 0.25], ["Sb", "8h", 0.039, 0.845, 0], ["Sb", "8h", 0.1309, 0.4126, 0], ["S", "8h", 0.2306, 0.7437, 0], ["S", "16i", 0.0192, 0.1531, 0.3492], ["S", "16i", 0.021, 0.3185, 0.1335]], "relaxed_in": "r²SCAN+rVV10", "starting_structure": "a measured one from the Crystallography Open Database"}, "values": {"conductivity_W_per_m_K": null}, "ground_state": {"method": "r²SCAN+rVV10", "program": "dft", "energy_above_hull_meV_per_atom": 0, "magnetic_order": "none"}, "notes_on_the_results": {"notes": ["The conductivity isn't settled, since at 600 K the calculated widths of its phonons are on average 11.0% of their frequencies, and we trust this perturbation theory only up to 8%. The fitted force constants give no imaginary phonon.", "The solution itself came to 0.43 W/(m K), as a mean over directions. That and the figures below may be far off, and count as no values. In our tests, crystals that were too anharmonic mostly came out at 0.4 to 0.9 times their measured conductivities, but CuI at 4 times. The force constants were fitted to the forces in 22 randomly displaced supercells, with Born charges found by perturbation theory with r²SCAN.", "By direction, the solution came to 0.39 W/(m K) in the plane of a and b, and 0.51 along c.", "The heat capacity is 1.57 MJ/(m³ K). In displacements as large as classical thermal motion's, the cubic forces are 26% of the harmonic ones. The strongest bonds set that figure, which says little of a loosely held atom. Over all the modes, most of which carry little heat, the phonons' widths are on average 11.0% of their frequencies. Four-phonon collisions make 21% of the scattering of those that carry the heat.", "Half of the heat is carried by phonons below 23 cm⁻¹, and nine tenths below 85, in a spectrum that reaches 400 and whose widest gap runs from 243 to 297. Half is carried by free paths of over 8.0 nm, in modes that hold 0.33% of the heat capacity. Half is carried by phonons that are faster than 1.7 km/s, and half by those that live longer than 4.4 ps. These medians follow whichever modes still carry the heat, so more scattering can raise them.", "By frequency, in steps of 20 cm⁻¹ from zero, the shares of the heat are 42, 39, 4, 4, 3, 1, 1 and 1%, with 5% above 160. By branch, counted from the lowest at each wavevector, the first 6 carry 25, 30, 18, 2, 4 and 0%, and the other 198 together 20%.", "These are the 8 modes with the largest shares of the heat on this mesh of 75 wavevectors, each with its number of equivalent wavevectors, its frequency, speed and lifetime, and their joint share: branch 2 at q = (1/5, 0, 0), ×4, 12 cm⁻¹, 2.0 km/s, 16 ps, 7.9%; branch 3 at q = (1/5, 0, 0), ×4, 18 cm⁻¹, 2.9 km/s, 7.5 ps, 7.4%; branch 1 at q = (1/5, 0, 0), ×4, 12 cm⁻¹, 2.0 km/s, 12 ps, 6.3%; branch 2 at q = (1/5, 0, 1/3), ×8, 20 cm⁻¹, 1.8 km/s, 6.6 ps, 5.9%; branch 3 at q = (1/5, 1/5, 0), ×4, 26 cm⁻¹, 2.6 km/s, 6.2 ps, 4.7%; branch 1 at q = (1/5, 0, 1/3), ×8, 19 cm⁻¹, 1.8 km/s, 4.1 ps, 3.7%; branch 3 at q = (0, 0, 1/3), ×2, 28 cm⁻¹, 3.2 km/s, 3.6 ps, 3.7%; branch 2 at q = (1/5, 1/5, 1/3), ×8, 22 cm⁻¹, 1.8 km/s, 4.7 ps, 3.4%. The modes nearest Γ also stand for the longer waves that the mesh misses, so their shares, and those of the lowest frequencies, depend on the mesh. The four-phonon rates are sampled at random, so the lifetime and share of a mode that is scattered mostly that way can be far off.", "It would be 11% higher without four-phonon scattering, 1% higher with one isotope of each element, and the same by relaxation times, which treat every collision as resisting the flow. Tunnelling between modes gives 63% of it, or 0.27 W/(m K), which is left out of the shares of the heat above. Our own correction for the longest sound waves, which phono3py's mesh samples poorly, gives 8% of the conductivity. In grains of 100 nm, whose walls scatter every phonon, it is 0.41 W/(m K), or 95% as much. That includes 0.27 W/(m K) of tunnelling, which was calculated again with the walls' scattering added to the modes' widths. Of the heat in those grains, tunnelling aside, half is carried below 24 cm⁻¹ and nine tenths below 95, and the lowest three branches carry 70%. With tunnelling, the conductivity within such a grain is 0.37 W/(m K) along a, 0.37 along b and 0.49 along c. Tunnelling isn't calculated again for the mean values without four-phonon scattering and with one isotope of each element, but is held at 0.27 W/(m K).", "By the fitted force constants, the lowest optical mode at Γ is 37 cm⁻¹, moving the atoms mostly perpendicular to c, with 50% of its kinetic energy on Sb (32% on Sb2 and 18% on Sb1), 34% on Ba and 16% on S; and the lowest mode of the waves that double the cell, at Z, is 22 cm⁻¹, moving the atoms mostly perpendicular to c, with 41% of its kinetic energy on Sb (23% on Sb2 and 18% on Sb1), 28% on Ba and 25% on S (10% on S2 and 10% on S3). Under 40 cm⁻¹ the fit can be off by tens of cm⁻¹, and can hide a weak instability. A mode can be low because its atoms are heavy, so these shares needn't show which atom is held most loosely.", "At 600 K its phonons are strongly damped. Heat then also shifts their frequencies, which is left out, and can change the value by a third or more.", "A separate calculation of its harmonic spectrum, by frozen waves, found no imaginary mode at its own wavevectors."]}, "run_times": {"this_property": ["Drawing of randomly displaced supercells: 5 s on 4 vCPUs (AMD EPYC).", "r²SCAN+rVV10 single point, 26 runs: from 27 s (204 atoms, 1 k-point) to 4.8 min (340 atoms, 4 k-points) on 16 vCPUs, summing to 41 min.", "r²SCAN DFPT permittivity and Born charges with their ground state (68 atoms, 3×3×3 k-mesh, further k-points of its own for the field's response): 2.2 min on 16 vCPUs (AMD EPYC).", "phono3py and FourPhonon, phonon Boltzmann transport with three-phonon scattering and randomly sampled four-phonon processes, after a fit of force constants to given forces (68 atoms, 75 three-phonon q-points): 10 min on 16 vCPUs (Intel Xeon).", "Together these used 14 vCPU-hours."]}}